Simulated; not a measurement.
{"formula": "Mg4Ag5Al", "space_group": "P4/mmm", "property": "orbital make-up of the electronic states", "method": {"name": "r²SCAN, with Löwdin's projections of the states", "program": "our DFT code", "known_error": "In our tests on 61 crystals, our DFT code and VASP agreed within 0.05 eV on a centre and 1 point on a share nine times in ten, but another choice of orbitals often changes a share by 10 to 60% of itself, and typically moves a centre by 0.1 eV, or by 0.3 for an early metal's d and 0.7 for a metal's p."}, "notes": ["Our DFT code projects the states on free atoms' orbitals, made orthogonal by Löwdin's method, and our own script averages over energy, so counts and shares are approximate.", "A shell's centre is the mean energy of the middle 80% of its filled states, over all its element's atoms, and its marks are the means around their 10% and 90% points. Its count includes its share of the bonds, so a formally empty shell has one too.", "Energies are from the Fermi level, and states are counted down to −12 eV, or −17 for Al 3p. A shell may have gaps between its marks, so its centre is a mean and needn't be a level. Weight in a distant band can pull a mark far out, and the centre too.", "Densities of states are of both spins, and are converged to about 5%, except beside narrow peaks and in dips. Those at the Fermi level are averaged over about 0.1 eV, so beside a steep edge they take in its tail."], "caution": "Some of these results are doubtful; see the notes after them.", "values": {"filled_shells": {"Ag 4d": {"electrons_per_atom": 9.9, "centre_eV": -5.57, "lower_mark_eV": -6.4, "upper_mark_eV": -4.7}, "Al 3p": {"electrons_per_atom": 2.7, "centre_eV": -3.88, "lower_mark_eV": -7.5, "upper_mark_eV": -0.8}}, "states_at_the_fermi_level_per_eV_per_atom": 0.25, "mean_states_per_eV_per_atom_in_ranges_from_the_fermi_level": {"−1.5 to 0 eV": 0.29, "−0.3 to 0 eV": 0.26, "0 to 0.3 eV": 0.24, "0 to 1.5 eV": 0.25}, "shares_at_the_fermi_level_percent": {"Al 3p": 12, "Ag 4d": 6, "the rest": 82}, "states_at_the_fermi_level_per_eV_per_atom_of_its_element": {"Ag 4d": 0.029, "Al 3p": 0.31}}, "structure": {"cell": {"a": 3.231, "c": 16.859}, "sites": [["Mg", "2g", 0, 0, 0.1017], ["Mg", "2g", 0, 0, 0.3043], ["Ag", "1c", 0.5, 0.5, 0], ["Ag", "2h", 0.5, 0.5, 0.2037], ["Ag", "2h", 0.5, 0.5, 0.4089], ["Al", "1b", 0, 0, 0.5]], "relaxed_in": "r²SCAN", "starting_structure": "a calculated one from the Alexandria database"}, "ground_state": {"method": "r²SCAN", "program": "our DFT code", "energy_above_hull_meV_per_atom": 18, "magnetic_order": "none"}, "notes_on_the_results": {"notes": ["Within 1.5 eV of the Fermi level the density of states, per eV and atom and averaged over about 0.1 eV, is highest (0.31) at −1.40 eV. Within 1.5 eV of the Fermi level it is lowest (0.23) at +1.15 eV.", "The rest of the states lies in shells that aren't named, such as most elements' outer s, or in no orbital, as between the atoms. At the Fermi level it is so large that the named shells are a poor description. Most metals' empty p shells aren't projected on, so their neighbours' counts and shares take in part of that weight."]}, "run_times": {"this_property": ["Our DFT code, r²SCAN single point with density of states (10 atoms, 363 k-points, 1,600-point k-mesh for the density of states): 13 s on 16 vCPUs (AMD EPYC)."]}}